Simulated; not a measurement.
{"formula": "K8At5Br3", "space_group": "R-3m", "property": "point defect", "of": {"defect": "At on Br's site"}, "method": {"name": "HSE06 supercell at one k-point, with the atoms held where r²SCAN+rVV10 left them after a search in PBEsol, and corrected for its size", "program": "VASP 6.6.1, with our DFT code for the band gap and the permittivities, and pydefect 0.10.1 for the correction", "known_error": "This sort of defect wasn't checked systematically, but donors' levels deeper than 0.1 eV were 0.3 eV from measured ones on average, and anion vacancies' 0.5 eV."}, "notes": ["Charges from +2 to −2 were calculated, in a supercell of 48 atoms whose images lie 9.8 Å apart. There, at one mean-value k-point, away from Γ, VASP relaxed 15 defect structures with PBEsol, and then, with r²SCAN+rVV10, the best at each charge that the defect held. A relaxation stops, often at its first step in the second functional, once it is predicted to gain under 4 meV more in the first or 8 meV in the second, and that gain is counted. One that runs out of steps may have up to 50 meV left. The size correction (after Kumagai and Oba) uses a static permittivity of 5.1.", "An electron that might trap itself beside it wasn't sought.", "The remaining notes are on the crystal's structure and ground state.", "Nearly all the compounds of At from which the hull is built are copies of like elements' compounds, so a missing competing phase is likelier than usual.", "Spin–orbit coupling, left out unless a result names it, is strong in At. In our r²SCAN tests it raised four astatides' formation energies by 0.2 eV per At atom, lowered KAtF₄'s by as much, and narrowed the astatides' gaps by up to 0.9 eV.", "The gap in r²SCAN+rVV10 is typically 20 to 30% too narrow, by our tests.", "With spin–orbit coupling a gap in r²SCAN+rVV10 is usually too narrow, so it needn't be nearer the real one than the gap without."], "caution": "Some of these results are doubtful; see the notes after them.", "structure": {"cell": {"a": 9.811, "c": 24.129}, "sites": [["K", "6c", 0, 0, 0.2579], ["K", "18h", 0.1609, 0.8391, 0.5891], ["At", "3a", 0, 0, 0], ["At", "3b", 0, 0, 0.5], ["At", "9d", 0.5, 0, 0.5], ["Br", "9e", 0.5, 0, 0]], "relaxed_in": "r²SCAN+rVV10", "starting_structure": "a guess, made by putting other elements into another crystal's structure, with its cell estimated from like compounds, by learned potentials and a fit to DFT's volumes"}, "values": {"stable_charges": null, "transition_levels": null}, "ground_state": {"method": "r²SCAN+rVV10", "program": "our DFT code", "energy_above_hull_meV_per_atom": 15, "magnetic_order": "none"}, "notes_on_the_results": {"notes": ["VASP then ran HSE06 on three of the defect's structures and on the perfect cell, with the atoms held. Those are the states that were stable in r²SCAN or might become so, and the hybrid hasn't tested any other charge. The valence-band top is the perfect cell's highest level, moved by r²SCAN's step from its k-point to the true top, and the gap of 4.0 eV is HSE06's by our DFT code. These values leave out spin–orbit coupling, which narrows the ground state's gap by 0.81 eV.", "Its levels in HSE06 aren't settled, since not every run finished soundly.", "Counting from the valence-band top, the study from r²SCAN+rVV10's energies, in the same gap, has (+1/0) at 0.70 eV. That study's energy at a charge of +1 isn't plain r²SCAN's, whose self-interaction tends to spread a carrier. The trapped hole's energy is taken from its orbital, as calculated in the same structure without that carrier. Not all of that study's levels are settled.", "These further numbers aren't settled. By HSE06's own states, at +1 and 0, (+1/0) lies 0.01 eV above the valence-band top."]}, "run_times": {"this_property": ["Our DFT code, r²SCAN single point, 2 runs (16 atoms): 23 s (16 k-points) and 52 s (4×4×4 k-mesh) on 4 vCPUs (Intel Xeon).", "Our DFT code, r²SCAN single point with band energies (16 atoms, 16 k-points, bands at 26 k-points): 18 s on 16 vCPUs (Intel Xeon).", "Our DFT code, r²SCAN single point with band energies, 2 runs (16 atoms): 22 s (16 k-points, bands at 3 k-points) and 43 s (3×3×3 k-mesh, bands at 4 k-points) on 4 vCPUs (Intel Xeon).", "Our DFT code, HSE06 single point (16 atoms, 2×2×2 k-mesh): 39 s on 16 vCPUs (AMD EPYC).", "Our DFT code, r²SCAN DFPT Γ-point phonons, permittivity and Born charges with their ground state (16 atoms, 16 k-points, 144-point k-mesh for the field's response in a reduced basis): 12 min on 16 vCPUs (Intel Xeon).", "pydefect, finite-size charge corrections, 21 runs: 2 to 4 s each on 4 vCPUs, summing to 56 s.", "Its runs, timed or not, include those on the perfect crystal, and the semilocal search for the defect's structures."]}}